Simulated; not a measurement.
{"formula": "KTl3Br4", "space_group": "Cmmm", "property": "refractive index and optical absorption", "method": {"name": "r²SCAN with spin–orbit coupling, by independent particles, with the shift that would give HSE06's gap without the coupling, and without excitons, local fields or phonons", "program": "dft", "known_error": "In our tests it missed 15 measured gaps of compounds of Tl, Pb or Bi by 0.4 eV on average, mostly too low, and eight refractive indices were 4% too high."}, "notes": ["Each transition is smeared by 0.1 eV, which limits how well an onset is placed.", "In our tests on five halides of Tl or Pb, HSE06's gap with the coupling was 0.4 to 1.0 eV narrower than the measured one.", "The remaining notes are on the crystal's structure and ground state.", "Without spin–orbit coupling, the gap in r²SCAN+rVV10 of a halide of Tl or Pb is typically about 10% too narrow.", "With spin–orbit coupling a gap in r²SCAN+rVV10 is usually too narrow, so it needn't be nearer the real one than the gap without."], "values": {"refractive_index_at_long_wavelengths": 2.09, "electronic_permittivity": 4.38, "refractive_index_at_589_nm": 2.22, "refractive_index_at_589_nm_by_polarisation": {"along a": 2.23, "along b": 2.22, "along c": 2.22}, "birefringence_at_long_wavelengths": 0.006, "birefringence_at_589_nm": 0.007, "abbe_number": null, "onset_of_direct_absorption_at_1_per_μm_eV": 2.65, "onset_above_band_gap_eV": 0.08, "onset_of_direct_absorption_at_10_per_μm_eV": 3.6, "direct_absorption_at_589_nm_per_μm": 0, "efficiency_of_an_ideal_solar_cell_0.5_μm_thick_by_direct_absorption_percent": 9.1}, "structure": {"cell": {"a": 9.35, "b": 13.176, "c": 4.644}, "sites": [["K", "2a", 0, 0, 0], ["Tl", "2b", 0.5, 0, 0], ["Tl", "4f", 0.25, 0.25, 0.5], ["Br", "4h", 0.2451, 0, 0.5], ["Br", "4i", 0, 0.2473, 0]], "relaxed_in": "r²SCAN+rVV10", "starting_structure": "a calculated one from the Alexandria database"}, "ground_state": {"method": "r²SCAN+rVV10", "program": "dft", "energy_above_hull_meV_per_atom": 26, "magnetic_order": "none"}, "notes_on_the_results": {"notes": ["Every transition is moved up by 0.34 eV, which without the coupling would make the least direct gap 2.93 eV, as in HSE06. The coupling narrows r²SCAN's least direct gap by 0.34 eV, to 2.25 eV, which the shift makes 2.59 eV. It narrows r²SCAN's band gap by 0.34 eV, and the same change turns the 2.91 eV in HSE06 into 2.57 eV.", "The polarisations' onsets lie close together: their spread, from where one reaches 1 per μm to where all do, is 0.04 eV.", "Up to 10 eV, the mean ε₂, smoothed by 0.1 eV, has peaks of 6.6 at 5.2 eV and 5.4 at 6.5 eV.", "The mean index rises by 0.1435 from 656 to 486 nm, for an Abbe number of 8.5, which doesn't count, since the crystal absorbs at or near those wavelengths.", "Sunlight (AM1.5G) offers 5.3 mA/cm² above the band gap of 2.57 eV, of which a film 500 nm thick on a mirror, with no reflection at its front, absorbs 4.4. With only the radiative loss of a perfect absorber with that gap, a film's efficiency would be 9.1%.", "Without the coupling, by the same functional and shift, absorption would reach 1 per μm at 3.03 eV, which is 0.12 eV above its band gap of 2.91 eV; the spread between polarisations would be 0.26 eV; the index at 589 nm would be 2.15; the Abbe number would be 13.4; a film's efficiency would be 4.2%."]}, "run_times": {"this_property": ["r²SCAN single point, 2 runs (8 atoms): 6 s (32 k-points) and 8 s (128 k-points) on 4 vCPUs.", "r²SCAN single point with band energies, 2 runs (8 atoms, 32 k-points): 6 s (bands at 27 k-points) and 12 s (bands at 79 k-points) on 4 vCPUs (AMD EPYC).", "HSE06 single point with band energies (8 atoms, 45 k-points, bands at 3 k-points): 12 s on 16 vCPUs (AMD EPYC).", "r²SCAN+SOC single point with band energies (8 atoms, 32 k-points, with a search for the band edges over many further k-points): 8 s on 16 vCPUs (AMD EPYC).", "r²SCAN+SOC single point with independent-particle optics (8 atoms, 54 k-points, 3,456-point k-mesh for the optics, 174 bands): 7.0 min on 16 vCPUs (AMD EPYC).", "r²SCAN single point with independent-particle optics (8 atoms, 54 k-points, 3,456-point k-mesh for the optics, 87 bands): 51 s on 16 vCPUs (AMD EPYC).", "r²SCAN single point with independent-particle optics (8 atoms, 54 k-points, 87 bands, k·p interpolation between the k-points): 25 s on 4 vCPUs (AMD EPYC).", "Together these used 2.2 vCPU-hours."]}}